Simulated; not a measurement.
{"formula": "TlPb2BrCl4", "space_group": "C2/m", "property": "Bader charges", "method": {"name": "r²SCAN+rVV10, with Bader's analysis of the density", "program": "our DFT code", "known_error": "In our tests on over 100 crystals, our DFT code's and VASP's mean charges of an element differed by 0.01 e in the median, and by about 0.3 e at most, in perchlorates, where our DFT code's match a calculation with all the electrons."}, "notes": ["A Bader charge is not an oxidation state: in a salt it's usually smaller, and in an alloy it also counts how the atoms share the space.", "Our own script averages the atoms' charges, and gives any maximum of the density on a bond between two like atoms of a non-metal or metalloid to those atoms.", "The values leave out spin–orbit coupling.", "The remaining notes are on the crystal's structure and ground state.", "Without spin–orbit coupling, the gap in r²SCAN+rVV10 of a halide of Tl or Pb is typically about 10% too narrow.", "With spin–orbit coupling a gap in r²SCAN+rVV10 is usually too narrow, so it needn't be nearer the real one than the gap without."], "caution": "The crystal's structure or ground state is in some doubt; see the notes after the results.", "values": {"mean_charges_e": {"Tl": 0.74, "Pb": 1.33, "Br": -0.67, "Cl": -0.68}, "mean_basin_volumes_Å3": {"Tl": 31.3, "Pb": 23.3, "Br": 39.1, "Cl": 27.9}}, "structure": {"cell": {"a": 14.351, "b": 4.183, "c": 8.088, "beta": 109.61}, "sites": [["Tl", "2a", 0, 0, 0], ["Pb", "4i", 0.1795, 0, 0.6994], ["Br", "2d", 0, 0.5, 0.5], ["Cl", "4i", 0.1885, 0, 0.3319], ["Cl", "4i", 0.3488, 0, 0.0496]], "relaxed_in": "r²SCAN+rVV10", "starting_structure": "a calculated one from the Alexandria database"}, "ground_state": {"method": "r²SCAN+rVV10", "program": "our DFT code", "energy_above_hull_meV_per_atom": 45, "magnetic_order": "none"}, "notes_on_the_results": {"notes": ["The remaining notes are on the crystal's structure and ground state.", "The crystal's relaxation moved far from the starting structure."]}, "run_times": {"this_property": ["Our DFT code, r²SCAN+rVV10 single point with Bader charges (8 atoms, 200 k-points): 48 s on 4 vCPUs (Intel Xeon)."]}}